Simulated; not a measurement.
{"formula": "KHgRuBr6", "space_group": "P312", "property": "magnetocrystalline anisotropy and orbital moments", "method": {"name": "r²SCAN with spin–orbit coupling, in the projected form, by second variation, and then self-consistently", "program": "dft", "known_error": "Our tests hardly cover such a crystal, and so don't give its error. r²SCAN has no unique form for spins that can tilt. On 60 random magnets with small cells, in the DFT code but with older PAW data and coarser k-meshes, the spin–orbit part in its multicollinear form, which we trust less, differed from the projected form's by a median of 21%, and had the other sign for 6."}, "notes": ["These values belong to the calculated collinear order, which may well not be the real one, and another order would have others.", "With 4d and 5d ions we have set three insulators against measurements, whose sizes are uncertain by a factor of two or three. For SrRu₂O₆ and NaOsO₃ r²SCAN gave the measured easy axis, but a smaller size, by up to about five times, or fifteen with canting left out. For (NH₄)₂ReF₆, with rubidium standing in for its ammonium, it gave about twice the size that a powder's susceptibility suggests, and the other sign.", "The anisotropy is for 0 K, and includes the dipolar energy. We haven't tested the orbital moments against measurements.", "The remaining notes are on the crystal's structure and ground state.", "Without a U, the gap in r²SCAN+rVV10 of a compound with moments on an open d shell can be several times too narrow.", "The magnetic orders were compared without spin–orbit coupling, which is strong on Ru, and can change which is lowest.", "r²SCAN+rVV10 can choose the wrong magnetic order, or give one to a crystal that really has none."], "caution": "Some of these results are doubtful; see the notes after them.", "structure": {"cell": {"a": 6.978, "c": 6.809}, "sites": [["K", "1a", 0, 0, 0], ["Hg", "1d", "1/3", "2/3", 0.5], ["Ru", "1f", "2/3", "1/3", 0.5], ["Br", "6l", 0.3782, 0.0344, 0.2881]], "relaxed_in": "r²SCAN+rVV10", "starting_structure": "a calculated one from the Alexandria database"}, "values": {"anisotropy_constant_MJ_per_m3": -1.11, "anisotropy_energy_meV_per_magnetic_atom": -2.0, "easy_plane_at_right_angles_to": "[−0.04 0 1]", "direction_is_clear_of_the_known_error": null, "orbital_moments_μB": {"spins along [−0.04 0 1]": {"Ru": 0.02, "Br": 0.001}, "spins along [1 0 0.05]": {"Ru": 0.157, "Br": 0.004}}}, "ground_state": {"method": "r²SCAN+rVV10", "program": "dft", "energy_above_hull_meV_per_atom": 54, "magnetic_order": "antiferromagnetic"}, "notes_on_the_results": {"notes": ["In the calculated order, spins are opposed in all of the Ru–Ru pairs at 6.81 Å and in 2/3 at 6.98 Å. The real crystal's pattern can be another.", "These values may be far off, even in sign, since it is an insulator whose Ru has 3 of one spin's d orbitals, and 2 of the other's, over 80% full.", "Spin–orbit coupling is added to the collinear state by second variation, and then self-consistently. In r²SCAN the spin moments within atomic spheres are Ru ±0.75 μB. Without spin–orbit coupling, and on a rough k-mesh, the gap is about 0.5 eV. With the coupling, the narrowest in the self-consistent runs is 0.39 eV.", "The spins come out lying in the plane at right angles to [−0.04 0 1]. Along [−0.04 0 1] they cost 1.99 meV per magnetic atom more, so K = −1.11 MJ/m³. The order has less symmetry than the crystal, and this is for the domain whose spins are reversed by the shortest step along [110] and kept by that along a.", "In meV per magnetic atom, the energy along [1 0 0.05] less that along [−0.04 0 1] is made of −1.93 from spin–orbit coupling in second variation, −0.06 from making it self-consistent and +0.00 from the dipolar fields between the atoms (without a sample's shape). Half the change in each element's spin–orbit energy is K +0.00, Hg +0.04, Ru −2.17, Br +0.20. That splits what two elements cause together equally between them, and would add up to the first part if second order were exact.", "Orbital moments are means over a site's atoms, projected on orthogonalised (Löwdin) atomic orbitals, in second variation, and positive where parallel to the atom's spin.", "The dipolar part is summed over the spin density of the run without spin–orbit coupling. It leaves out each atom's field on itself, taking an atom to be all the points that lie nearest to it.", "In its projected form, r²SCAN sees the spin density only along the direction that is being tested, so a tilt of the spins away from that direction has no exchange field.", "The finest k-mesh has 240 points, with a smearing of 0.05 eV. The directions are compared by their free energies at that smearing. The PAW data and the cutoff, of 495 eV, are the defaults of the DFT code."]}, "run_times": {"this_property": ["r²SCAN single point (18 atoms, 30 k-points, spin-polarised): 14 s on 16 vCPUs (Intel Xeon).", "NumPy and SciPy, dipolar sum over the spin density: 6 s on 16 vCPUs (Intel Xeon).", "r²SCAN single point with force-theorem magnetic anisotropy, continued from the converged state, 2 runs (18 atoms, 30 k-points, spin-polarised): 37 s and 1.9 min (240-point k-mesh for the non-self-consistent bands) on 16 vCPUs (Intel Xeon).", "r²SCAN+SOC single point, 4 runs (18 atoms, 240 k-points, non-collinear): 3.7 to 3.9 min each on 16 vCPUs (Intel Xeon), summing to 15 min.", "Together these used 4.8 vCPU-hours."]}}